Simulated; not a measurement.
{"formula": "CaMg2WN4", "space_group": "Pmn2_1", "property": "quasiparticle band gap", "method": {"name": "G₀W₀ from r²SCAN, without phonons or spin–orbit coupling, but for the values that name the coupling", "program": "dft", "known_error": "In our tests on nine chalcogenides, nitrides and silicides of early transition metals, G₀W₀ from r²SCAN missed the measured gap by 0.15 eV on average, and was usually too wide."}, "notes": ["For the gap with spin–orbit coupling, each band edge is moved as the coupling moves it in r²SCAN.", "Excitons absorb light below this gap: by some tens of meV in a covalent semiconductor, by up to several tenths of an eV in an oxide, and by 1 to 4 eV where molecular ions or separate groups, such as NO₂⁻ or VO₄³⁻, hold them.", "The DFT code gives the quasiparticle levels, and our own scripts extrapolate them in plane waves and k-points and interpolate them onto a denser mesh of k-points.", "Coordinates of k are in the reciprocal axes of the conventional cell."], "values": {"band_gap_eV": 4.7, "gap_type": "indirect", "valence_top_at": "zone-boundary point k = (0, 0.5, 0)", "conduction_bottom_at": "Γ", "least_direct_gap_eV": 4.97, "least_direct_gap_at": "Γ", "numerical_error_eV": 0.07, "quasiparticle_weight_at_valence_top": 0.76, "quasiparticle_weight_at_conduction_bottom": 0.82, "gap_between_the_same_states_in_r²SCAN_eV": 3.77, "gap_between_the_same_states_with_bare_exchange_eV": 11.0, "band_gap_with_spin_orbit_eV": 4.7, "least_direct_gap_with_spin_orbit_eV": 4.94}, "structure": {"cell": {"a": 7.197, "b": 5.845, "c": 5.335}, "sites": [["Ca", "2a", 0, 0.1694, 0], ["Mg", "4b", 0.2469, 0.3308, 0.4832], ["W", "2a", 0, 0.8134, 0.474], ["N", "2a", 0, 0.1323, 0.5401], ["N", "2a", 0, 0.7845, 0.1272], ["N", "4b", 0.2122, 0.6686, 0.5949]], "relaxed_in": "r²SCAN", "starting_structure": "a calculated one from the Alexandria database"}, "ground_state": {"method": "r²SCAN", "program": "dft", "energy_above_hull_meV_per_atom": 1, "band_gap_eV": 3.77, "band_gap_with_spin_orbit_eV": 3.76, "magnetic_order": "none"}, "notes_on_the_results": {"notes": ["On 32 k-points, with the screening and the empty bands cut off at 100 eV, G₀W₀'s gap is an unconverged 4.40 eV. Extrapolating the mesh, from 16 and 32 points, changes that by −0.02 eV. Extrapolating the basis, by runs with harder PAW files and cutoffs of up to 260 eV on a coarser mesh, and by a remainder that is fitted to higher cutoffs in small cells, changes it by +0.32 eV. The numerical error is about ±0.07 eV, mostly from the basis.", "Spin–orbit coupling changes r²SCAN's gap by under 0.02 eV."]}, "run_times": {"this_property": ["G₀W₀@r²SCAN quasiparticle energies with their ground state, 4 runs (16 atoms): from 6 s (2 k-points, 574 bands, 100 eV screening cutoff) to 44 s (16 k-points, 574 bands, 100 eV screening cutoff) on 4 vCPUs (AMD EPYC), summing to 78 s.", "G₀W₀@r²SCAN quasiparticle energies with their ground state, 2 runs (16 atoms): 29 s (2 k-points, 2,214 bands, 260 eV screening cutoff) and 30 s (32 k-points, 574 bands, 100 eV screening cutoff) on 16 vCPUs.", "r²SCAN single point with band energies, 2 runs (16 atoms, 48 k-points): 6 s (bands at 2 k-points) and 7 s (bands at 10 k-points) on 4 vCPUs (AMD EPYC).", "r²SCAN+SOC single point with band energies (16 atoms, 48 k-points, with a search for the band edges over many further k-points): 10 s on 16 vCPUs (AMD EPYC).", "Together these used 24 vCPU-minutes."]}}